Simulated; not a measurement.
{"formula": "Gd(SH)2Cl", "space_group": "P2_1/m", "property": "magnetic ground state among collinear orders", "method": {"name": "r²SCAN+rVV10", "program": "dft", "known_error": "On compounds whose moments are Gd's in our tests, it told rightly whether a magnet has a net moment or is an antiferromagnet in 74 of 88, and gave a net moment to 14 of the 68 antiferromagnets. Its competing phases and elements may have used any of our builds. Put on one zero, their energies agreed within 0.13 meV per atom in nine of ten, but about one magnetic run in fifty ended in another state."}, "notes": ["The moments are spins alone, and a site's is that within a sphere whose radius is about 0.4 of its atom's shortest bond.", "The gap in r²SCAN+rVV10 is typically 20 to 30% too narrow, by our tests."], "caution": "Some of these results are doubtful; see the notes after them.", "structure": {"cell": {"a": 7.546, "b": 4.189, "c": 7.71, "beta": 120.81}, "sites": [["Gd", "2e", 0.1706, 0.25, 0.3359], ["H", "2e", 0.2683, 0.25, 0.8985], ["H", "2e", 0.6271, 0.25, 0.2289], ["S", "2e", 0.101, 0.25, 0.9171], ["S", "2e", 0.8146, 0.25, 0.3973], ["Cl", "2e", 0.5848, 0.25, 0.6924]], "relaxed_in": "r²SCAN+rVV10", "starting_structure": "a calculated one, made by putting other elements into a structure from the Materials Project or the Crystallography Open Database and relaxing it with the learned potential PET-OMat"}, "values": {"magnetic_order": "ferromagnetic", "kind_of_order_is_decided_in_this_method": false, "net_moment_μB_per_formula_unit": 7.0, "magnetisation_T": 0.78, "site_moments_μB": {"Gd": 6.99}, "list_of_orders": [{"order": "parallel spins", "energy_meV_per_magnetic_atom": 0}, {"order": "spins opposed in none of the Gd–Gd pairs at 4.19 Å, all at 4.76 Å and none at 4.91 Å", "energy_meV_per_magnetic_atom": 0.5}, {"order": "spins opposed in all of the Gd–Gd pairs at 4.19 Å, half at 4.76 Å and half at 4.91 Å", "energy_meV_per_magnetic_atom": 0.6}, {"order": "spins opposed in none of the Gd–Gd pairs at 4.19 Å, none at 4.76 Å and half at 4.91 Å", "energy_meV_per_magnetic_atom": 0.7}]}, "ground_state": {"method": "r²SCAN+rVV10", "program": "dft", "energy_above_hull_meV_per_atom": 0}, "notes_on_the_results": {"notes": ["By their coarse meshes of k-points, the list's energies can be several meV off.", "The crystal's strongest bonds, judged by their lengths, formed layers before its relaxation, and now form a three-dimensional network.", "The magnetic order is undecided, since the lowest states are too close to rank with confidence. One of them has opposed spins and no net moment, and the values are for another.", "This is the lowest state found from 14 collinear starts. The list's distances and energies, per Gd, are from rougher runs with fewer k-points, on the structure relaxed from parallel spins. With the full k-points, and relaxed only where that promised a gain, the best other state lies 0.5 meV per Gd higher. The list leaves out further states, from +1.2 up."]}}